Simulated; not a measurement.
{"formula": "Ti4Ir3", "space_group": "P-1", "property": "plasma frequency and Fermi velocity", "method": {"name": "r²SCAN", "program": "The DFT code and BoltzTraP2 26.3.1", "known_error": "In our tests on 28 metals, its plasma frequencies missed the measured ones by 13% in the median and were mostly too high, most of all in the magnets Fe and FeSn, at 1.7 and 2.6 times the measured."}, "notes": ["BoltzTraP2 interpolated the bands from 4251 irreducible k-points. The sums over the Fermi surface are at 300 K, without spin–orbit coupling. The plasma frequency is Drude's, unscreened. All electrons are taken to have one mean free path λ, which isn't calculated. Correlations that make electrons heavier are left out."], "values": {"plasma_frequency_eV": 2.58, "rms_fermi_velocity_1e5_m_per_s": 2.65, "resistivity_times_mean_free_path_1e-16_ohm_m2": 22.1, "lowest_plasma_frequency_eV": 2.4, "highest_plasma_frequency_eV": 2.81, "resistivity_times_mean_free_path_along_best_axis_1e-16_ohm_m2": 19.5, "resistivity_times_mean_free_path_along_worst_axis_1e-16_ohm_m2": 24.6}, "structure": {"cell": {"a": 5.37, "b": 6.81, "c": 6.872, "alpha": 113.33, "beta": 102.47, "gamma": 104.39}, "sites": [["Ti", "1a", 0, 0, 0], ["Ti", "1d", 0.5, 0, 0], ["Ti", "2i", 0.0699, 0.28, 0.432], ["Ti", "2i", 0.198, 0.8639, 0.2944], ["Ti", "2i", 0.3509, 0.4311, 0.1447], ["Ir", "2i", 0.1397, 0.5681, 0.8537], ["Ir", "2i", 0.3189, 0.1562, 0.7311], ["Ir", "2i", 0.433, 0.7153, 0.577]], "relaxed_in": "r²SCAN", "starting_structure": "a calculated one from the Alexandria database"}, "ground_state": {"method": "r²SCAN", "program": "dft", "energy_above_hull_meV_per_atom": 22, "magnetic_order": "none"}, "notes_on_the_results": {"notes": ["The plasma frequency is 2.81 eV at 10° from the normal to the bc plane, 2.52 at 14° from [011] and 2.40 at 11° from [01−1], with a root mean square of 2.58. On their own k-mesh, these sums have 0.54 states per eV and atom at the Fermi level.", "The resistivity times λ is 19.5 × 10⁻¹⁶ Ω m² at 19° from the normal to the bc plane, 22.8 at 17° from [1−1−1] and 24.6 at 17° from b, with a harmonic mean of 22.1."]}, "run_times": {"this_property": ["r²SCAN single point with band energies, 5 runs (14 atoms, 240 k-points): from 55 s to 3.3 min (both of those: bands at 320 k-points) on 4 vCPUs, summing to 11 min.", "r²SCAN single point with band energies (14 atoms, 240 k-points, bands at 715 k-points): 38 s on 16 vCPUs (Intel Xeon 6975P-C).", "r²SCAN single point with band energies, 6 runs (14 atoms, 240 k-points): from 4 s (bands at 715 k-points) to 4 s (bands at 850 k-points) on one H100 GPU, summing to 23 s.", "BoltzTraP2, band interpolation and Boltzmann transport, 3 runs (14 atoms, 10 bands): from 5 s (190 irreducible k-points) to 12 s (1,430 irreducible k-points) on 4 vCPUs (Intel Xeon), summing to 22 s.", "BoltzTraP2, band interpolation and Boltzmann transport (14 atoms, 10 bands, 4,251 irreducible k-points): 62 s on 32 vCPUs (AMD EPYC).", "Together these used 88 vCPU-minutes and 23 s of an H100."]}}